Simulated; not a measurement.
{"formula": "MnV3O9", "space_group": "C2/c", "property": "band gap", "method": {"name": "HSE06, without phonons or spin–orbit coupling", "program": "dft", "known_error": "In our tests on 44 magnetic insulators of 3d metals, HSE06 missed the measured gap, mostly an edge of absorption, by 0.7 eV on average, and was usually too wide."}, "notes": ["Whether the gap is direct is judged in the zone of the magnetic cell, which is twice as large as the crystal's primitive cell and folds its bands.", "Excitations within a partly filled d shell can absorb light far below this gap.", "The remaining notes are on the crystal's structure and ground state.", "r²SCAN+U can choose the wrong magnetic order, or give one to a crystal that really has none."], "values": {"band_gap_eV": 2.66, "gap_type": "direct", "least_direct_gap_eV": 2.66, "sizes_of_the_largest_moments_within_atomic_spheres_μB": {"Mn": 3.29}}, "structure": {"cell": {"a": 14.047, "b": 6.94, "c": 10.158, "beta": 127.87}, "sites": [["Mn", "4c", 0.25, 0.25, 0], ["V", "4e", 0, 0.4785, 0.25], ["V", "8f", 0.1234, 0.0982, 0.1901], ["O", "4a", 0, 0, 0], ["O", "8f", 0.0742, 0.3299, 0.2011], ["O", "8f", 0.103, 0.3851, 0.9133], ["O", "8f", 0.1595, 0.0418, 0.8504], ["O", "8f", 0.237, 0.1235, 0.1865]], "relaxed_in": "r²SCAN+U (U = 1.7 eV on Mn and 1 eV on V)", "starting_structure": "a calculated one from the Alexandria database"}, "ground_state": {"method": "r²SCAN+U", "program": "dft", "energy_above_hull_meV_per_atom": 10, "band_gap_eV": 1.39, "magnetic_order": "antiferromagnetic"}, "run_times": {"this_property": ["HSE06 single point with band energies (52 atoms, 12 k-points, bands at 6 k-points, spin-polarised): 2.1 min on 32 vCPUs (AMD EPYC)."]}}